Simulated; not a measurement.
{"formula": "Sn4(C2O4)(PO4)2", "space_group": "P2_1/c", "property": "large polarons", "method": {"name": "r²SCAN, by Fröhlich's model and Feynman's solution of it, from the band masses, the Born charges and the vibrations at Γ", "program": "dft", "known_error": "In our tests on six simple semiconductors and halides, the electrons' coupling lay within 20% of the value that follows from measurements in five (listed by Devreese, arXiv:cond-mat/0004497) and was half of it in CuCl (whose measured phonon we took from memory), and holes, edges of d or f bands and compounds of Pb, Bi or Po weren't tested."}, "notes": ["Spin–orbit coupling is left out. Where an edge is made of the levels of Sn, other than s levels, it can change that carrier's mass severalfold, and the other values change with the mass.", "Masses are in electron masses, at the polar phonons' energy from each band edge, and α is the Fröhlich coupling. The model leaves out short-range forces, which can trap a carrier whatever its α.", "The remaining notes are on the crystal's structure and ground state.", "The gap in r²SCAN is typically 20 to 30% too narrow, by our tests."], "structure": {"cell": {"a": 4.753, "b": 5.899, "c": 22.227, "beta": 96.16}, "sites": [["Sn", "4e", 0.2309, 0.128, 0.0682], ["Sn", "4e", 0.2512, 0.6589, 0.183], ["C", "4e", 0.4382, 0.5858, 0.0213], ["P", "4e", 0.2242, 0.7322, 0.8268], ["O", "4e", 0.0904, 0.1841, 0.6627], ["O", "4e", 0.2415, 0.5928, 0.2764], ["O", "4e", 0.2663, 0.5121, 0.0558], ["O", "4e", 0.348, 0.5018, 0.8109], ["O", "4e", 0.3648, 0.6692, 0.3867], ["O", "4e", 0.4828, 0.2132, 0.982]], "relaxed_in": "r²SCAN", "starting_structure": "a calculated one from the Materials Project"}, "values": {"electron_frohlich_coupling": null, "electron_polaron_binding_meV": null, "electron_polaron_mass_m_e": null, "hole_frohlich_coupling": 5.52, "hole_polaron_binding_meV": null, "hole_polaron_mass_m_e": null, "mean_longitudinal_polar_phonon_meV": 38}, "ground_state": {"method": "r²SCAN", "program": "dft", "energy_above_hull_meV_per_atom": 112, "magnetic_order": "none"}, "notes_on_the_results": {"notes": ["ε∞ is 3.55 and ε₀ is 13.4, and 1/ε∞ − 1/ε₀, as a mean over directions, is 0.200. The longitudinal polar modes that screen most lie between 13 and 136 meV. One mean stands for them only roughly.", "Electrons, at Γ: their bands are flat in some direction, so they have no mass, and the model doesn't apply.", "Holes, at Γ: the conductivity mass is 1.7, and α uses ⟨√m⟩² = 1.8. Summed over the polar modes, α is 5.52, and with a mean phonon of 38 meV the length √(ħ/2mω) is 7.4 Å. The polaron is bound by 234 meV, and its mass is 12. With the band's anisotropy, the coupling is taken to add to the polaron's mass as α = 6.10 would in a round band. The polaron's binding and mass count as no value, since so strongly coupled a carrier may well trap itself and hop, which a large polaron's model doesn't describe."]}, "run_times": {"this_property": ["r²SCAN DFPT Γ-point phonons, permittivity and Born charges with their ground state (40 atoms, 30 k-points, further k-points of its own for the field's response): 9 s on one H100 GPU.", "r²SCAN single point with band energies, 3 runs (40 atoms, 18 k-points): from 15 s (bands at 10 k-points) to 54 s (bands at 105 k-points) on 16 vCPUs (Intel Xeon), summing to 89 s.", "Together these used 24 vCPU-minutes and 9 s of an H100."]}}